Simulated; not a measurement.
{"formula": "Ho2Zn(SO4)2(TeO3)2", "space_group": "P-1", "property": "band gap under pressure", "method": {"name": "r²SCAN, from cells of slightly less and more volume with the shape and atoms relaxed, at 0 K", "program": "our DFT code", "known_error": "In our tests of r²SCAN on nine mostly stiff crystals without moments, the gap's dE/d ln V was on average 1.0 eV from the measured one and its dE/dP 7 meV per GPa, though a soft crystal's error per GPa can be many times that; none of those tests used our PAW files with 4f in the core."}, "notes": ["With 4f held in the core, the band edges are those of the other electrons, and the real crystal may have a 4f level between them.", "The slopes leave out spin–orbit coupling, which can change them.", "The remaining notes are on the crystal's structure and ground state.", "Ho is calculated as trivalent, with its 4f electrons held in the core, so their moment and levels are left out. Its PAW file is pslibrary's, regenerated with an added f projector that was set by agreement with VASP.", "The gap in r²SCAN is usually too narrow, but the 4f levels that are left out, above all Pr's and Tb's, can really lie inside a wide gap, and make the real one narrower still.", "The ground state's values with spin–orbit coupling are our DFT code's without it, plus the changes that VASP finds in r²SCAN, since our DFT code can't add it with our PAW files that hold 4f electrons in the core."], "caution": "Some of these results are doubtful; see the notes after them.", "structure": {"cell": {"a": 5.232, "b": 7.776, "c": 8.055, "alpha": 64.27, "beta": 73.24, "gamma": 85.44}, "sites": [["Ho", "2i", 0.0775, 0.2518, 0.5177], ["Zn", "1a", 0, 0, 0], ["Te", "2i", 0.4847, 0.7255, 0.1625], ["S", "2i", 0.2408, 0.7538, 0.7483], ["O", "2i", 0.1092, 0.5913, 0.751], ["O", "2i", 0.1336, 0.77, 0.9304], ["O", "2i", 0.1785, 0.9249, 0.5865], ["O", "2i", 0.2479, 0.5593, 0.3958], ["O", "2i", 0.2487, 0.923, 0.1686], ["O", "2i", 0.2783, 0.1943, 0.7459], ["O", "2i", 0.4686, 0.2672, 0.2871]], "relaxed_in": "r²SCAN", "starting_structure": "a calculated one from the Materials Project"}, "values": {"gap_slope_with_pressure_meV_per_GPa": null, "gap_slope_with_log_volume_eV": null, "least_direct_gap_slope_with_log_volume_eV": -0.37, "hydrostatic_bulk_modulus_GPa": 50.9}, "ground_state": {"method": "r²SCAN", "program": "our DFT code", "energy_above_hull_meV_per_atom": 0, "band_gap_eV": 4.59, "band_gap_with_spin_orbit_eV": 4.54, "magnetic_order_without_4f_moments": "none"}, "notes_on_the_results": {"notes": ["With 2% less and more volume (steps of 0.02 in ln V), and the shape and atoms relaxed, the pressure changes by +1.13 and −0.90 GPa, which is a bulk modulus of 50.9 GPa. Each 1% of volume changes a by 0.34%, b by 0.23% and c by 0.31%, and the angles too.", "The r²SCAN gap changes by −2 meV when squeezed and by +20 meV when stretched. Those make no single slope. The squeezed side alone gives a dE/d ln V of 0.12 eV and the stretched side 1.01, and neither counts as a result.", "The least direct gap changes by +8 meV when squeezed and by −7 meV when stretched, so its dE/d ln V is −0.37 eV and its dE/dP is 7.2 meV per GPa.", "A slope of under 1 eV in the volume is within the method's error, so even its sign is unsure."]}, "run_times": {"this_property": ["Our DFT code, r²SCAN relaxation in a fixed cell, 9 runs (21 atoms, 160 k-points): from 38 s (5 steps) to 59 s (3 steps) on 16 vCPUs, summing to 7.2 min.", "Our DFT code, r²SCAN single point with band energies, 3 runs (21 atoms, 45 k-points, bands at 66 k-points): 10 to 13 s each on 16 vCPUs (AMD EPYC), summing to 35 s.", "Together these used 2.1 vCPU-hours."]}}